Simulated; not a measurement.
{"molecule": "Ir(O)H", "what": "How hydridooxoiridium ionises, takes up an electron and breaks into ions, in the gas", "formula": "HIrO", "about": "Each species is calculated as one molecule in vacuum, in its lowest form found. Molecules are chosen to fill series, and some have never been made.", "series": ["The ions of M(O)H, in the gas", "The ions of Ir(O)X, in the gas", "The ions of IrOₙH, in the gas", "The ions of Ir(O)Hₙ, in the gas", "Ions by the loss of O from M(O)H, in the gas", "Ions by the loss of O from Ir(O)X, in the gas", "Ions by the loss of O from Ir(O)Hₙ, in the gas", "Ions by the loss of H from M(O)H, in the gas", "Ions by the loss of X from Ir(O)X, in the gas", "Ions by the loss of H from IrOₙH, in the gas"], "method": {"program": "PySCF 2.15.1, with density fitting. Our own code converges most of its orbitals, by direct minimisation, moves the atoms, and does some of its sums in a faster order.", "structures": "Relaxed in ωB97X-D3(BJ) and def2-TZVP (def2-SVP on C and H past 12 atoms), with core potentials beyond Kr, and with diffuse s and p functions for an anion. Differences of its forces gave the harmonic vibrations. Hirshfeld's charges and spins rest on spherical, spin-restricted Hartree–Fock atoms in their ground configurations, with fractional fillings.", "search": "A neutral's shapes, conformers and spins were searched with the learned potential OrbMol-v2, and then with DFT. Each ion was relaxed in its likely spins, first in def2-SVP, from the neutral's structure, from forms that the potential proposed and, with up to 8 atoms, from stretched and bent ones. It's the lowest form that any start reached, even if its bonds changed. Other isomers weren't searched for, and may lie lower.", "energies": "Differences of single points on those structures, with all electrons and scalar relativity (X2C), in x2c-TZVPPall with diffuse s, p and d functions (on H, x2c-TZVPall with a diffuse s). Each electronic state is the lowest found in ωB97X-D3(BJ), and the other methods start from it. Open shells are unrestricted, and so is a singlet where that was found to lower it. The main method is ωB97M-V, whose VV10 term is added after convergence, and B2GP-PLYP is a double hybrid. Each species has the spin that is lowest in ωB97M-V, unless all three other functionals put another lower. PBE0, and r²SCAN more so, tend to spread a hole or an extra electron too widely, which makes such ions too stable. An anion counts only if it holds its electron, in ωB97M-V and at its own structure, since the energy of one that doesn't depends on the basis.", "CCSD(T)": "On BHandHLYP's determinant of the same state, in x2c-QZVPPall with diffuse s to f functions (on H, x2c-TZVPPall with diffuse s and p). The empty orbitals are cut to the natural ones with fillings over about 10⁻⁴, and MP2 adds the rest. The valence is correlated, with the outer core of groups 1 to 12 and the filled d shell of groups 13 and 14. It isn't extrapolated to a complete basis.", "shared_terms": "Every method's value includes the same spin–orbit shift, from two-component X2C with Boettger's screening, in a split-valence basis, with 30% exact and 70% non-collinear Slater exchange, whose spin part is scaled where a transition metal's spin would otherwise change. In tests that scaling itself lowered a state by up to 0.14 eV (2% of an ionisation energy), and which states had it isn't recorded. The shift can also miss much of a degenerate level's lowering, which matters most in small radicals of heavy metals. Adiabatic values and thresholds are for 0 K, with the same unscaled zero-point energies. Vertical ones have none. An affinity is positive where the anion lies below the neutral."}, "checks_against_measurements": ["On 24 measured vertical ionisation energies of transition metals' compounds (d⁰ and d¹⁰ halides and oxides, metallocenes and two carbonyls), ωB97M-V is off by a mean of 0.22 eV (2.3%), which passes the limit of 5% that was set beforehand, as do its trends. It had no case like this one, so this counts as unchecked.", "On 23 measured adiabatic ionisation energies of transition metals' compounds (small oxides, carbonyls, Cp compounds and three monofluorides), ωB97M-V is off by a mean of 0.22 eV (2.9%), which passes the limit of 5% that was set beforehand, as do its trends. It had no case like this one, so this counts as unchecked.", "On 36 measured adiabatic electron affinities of transition metals' compounds (mostly oxides and carbonyls, with only two halides), ωB97M-V is off by a mean of 0.20 eV (9.8%), which passes the limit of 12% that was set beforehand, as do its trends. It had no case like this one, so this counts as unchecked.", "On 14 measured vertical detachment energies (two thirds of them of metal halides' closed-shell anions), ωB97M-V is off by a mean of 0.13 eV (2.7%), but that is too few to judge. It gave no value for 1 more. Its mean signed error is -2.0%, and its largest is 0.22 eV. Its differences between related molecules are 17% off, and 5 of the 5 that are clearly not zero have the right sign. The other methods' mean errors are PBE0-D3(BJ) 11.1% on 14, r²SCAN-D4 15.0% on 14, B2GP-PLYP-D3(BJ) 5.4% on 14, CCSD(T) 1.2% on 14.", "On 16 measured thresholds of dissociative ionisation (of halomethanes, three hydrides and three carbonyls), ωB97M-V is off by a mean of 0.25 eV (2.1%), which passes the limit of 3% that was set beforehand, as do its trends. It had no case like this one, so this counts as unchecked.", "Vertical affinities and the other thresholds have no check of their own."], "check_of_the_search": "120 of these molecules, of up to 25 atoms, were drawn at random and calculated again from other starts, with twice the search. Of 63 main-group ones, 59 kept their ionisation energies and adiabatic affinity within 0.05 eV (about 0.5% of an ionisation energy), and in 1 a value changed by over 0.2 eV or only one search found the ion. Of 57 with a transition metal, 54 kept their ionisation energies and adiabatic affinity within 0.05 eV (about 0.5% of an ionisation energy), and in none a value changed by over 0.2 eV or only one search found the ion.", "check_in_a_second_code": "Psi4 1.11 repeated ωB97M-V's single points for 56 small molecules drawn at random, from its own first guess and with no search for the electronic state. Of 99 adiabatic ionisation energies and affinities, 88 agree within 0.02 eV (about 0.2% of an ionisation energy, or 1% of an affinity), and 9 differ by over 0.1 eV. In 8 of those Psi4's total energies are the higher, as they would be if it stopped in a higher state. The median difference is 0.3 meV. ", "doubts": ["Some of these results are doubtful; see the notes after them."], "ionisation": {"vertical_ionisation_energy": {"eV": {"ωB97M-V": 9.37, "PBE0-D3(BJ)": 9.33, "r²SCAN-D4": 9.36, "B2GP-PLYP-D3(BJ)": 9.48, "CCSD(T)": 9.41}, "agreement": "They agree on its sign, and span 0.15 eV (2% of ωB97M-V's).", "of_which_eV": {"spin–orbit": 0.0}}, "adiabatic_ionisation_energy": {"eV": {"ωB97M-V": 9.34, "PBE0-D3(BJ)": 9.3, "r²SCAN-D4": 9.34, "B2GP-PLYP-D3(BJ)": 9.48, "CCSD(T)": 9.38}, "agreement": "They agree on its sign, and span 0.18 eV (2% of ωB97M-V's).", "of_which_eV": {"zero-point": 0.01, "spin–orbit": 0.01}}, "the_ion's_relaxation_from_the_neutral's_structure_in_ωB97M-V_eV": -0.05, "the_orbital_that_is_emptied_in_ωB97M-V": {"percent_on": {"Ir 5d": 69, "Ir 6s": 25}, "rms_radius_Å": 1.3, "without_that_electron_it_is_a": "quartet"}}, "attachment": {"vertical_electron_affinity": {"eV": {"ωB97M-V": 1.84, "PBE0-D3(BJ)": 1.75, "r²SCAN-D4": 1.75, "B2GP-PLYP-D3(BJ)": 1.8, "CCSD(T)": 1.87}, "agreement": "They agree on its sign, and span 0.12 eV (7% of ωB97M-V's).", "of_which_eV": {"spin–orbit": 0.08}}, "adiabatic_electron_affinity": {"eV": {"ωB97M-V": 2.07, "PBE0-D3(BJ)": 1.98, "r²SCAN-D4": 1.98, "B2GP-PLYP-D3(BJ)": 2.04, "CCSD(T)": 2.13}, "agreement": "They agree on its sign, and span 0.15 eV (7% of ωB97M-V's).", "of_which_eV": {"zero-point": 0.02, "spin–orbit": 0.06}}, "anion's_vertical_detachment_energy": {"eV": {"ωB97M-V": 2.21, "PBE0-D3(BJ)": 2.18, "r²SCAN-D4": 2.18, "B2GP-PLYP-D3(BJ)": 2.19, "CCSD(T)": 2.31}, "agreement": "They agree on its sign, and span 0.13 eV (6% of ωB97M-V's).", "of_which_eV": {"spin–orbit": 0.0}}, "the_ion's_relaxation_from_the_neutral's_structure_in_ωB97M-V_eV": -0.24, "the_extra_electron's_orbital_in_the_relaxed_anion_in_ωB97M-V": {"percent_on": {"Ir 5d": 39, "Ir 6s": 37, "O 2p": 18}, "rms_radius_Å": 1.6, "without_that_electron_it_is_a": "triplet"}}, "breaking": {"a_threshold_is": "The least energy that an electron has to bring, for two parts at rest in their lowest forms. An ion can appear later than that, since no barrier or rate of breaking is calculated, and attachment happens only at the molecule's resonances, which aren't calculated either. A negative threshold means that the step gives out energy. To break a bond into neutrals or an ion pair, an electron usually has to excite the molecule first, which can take several eV more than the energy given. Only the breaks that are listed were calculated, and another, such as one within a ligand or the loss of H2 or HX, may need less.", "breaks": [{"parts": [{"species": "IrH", "name": "iridium monohydride", "spins": {"IrH": "triplet", "IrH⁺": "quartet", "IrH⁻": "doublet"}, "in_ωB97M-V_eV": {"adiabatic ionisation energy": 8.81, "adiabatic electron affinity": 1.14}}, {"species": "O", "name": "oxygen atom", "spins": {"O": "triplet", "O⁺": "quartet", "O⁻": "doublet"}, "in_ωB97M-V_eV": {"adiabatic ionisation energy": 13.79, "adiabatic electron affinity": 1.47}}], "thresholds": [{"bond dissociation energy at 0 K": "Ir(O)H → IrH + O", "eV": {"ωB97M-V": 4.48, "PBE0-D3(BJ)": 4.61, "r²SCAN-D4": 5.14, "B2GP-PLYP-D3(BJ)": 4.85, "CCSD(T)": 4.71}, "agreement": "They agree on its sign, and span 0.66 eV (15% of ωB97M-V's).", "of_which_eV": {"zero-point": -0.1, "spin–orbit": -0.19}}, {"dissociative ionisation": "e⁻ + Ir(O)H → IrH⁺ + O + 2 e⁻", "eV": {"ωB97M-V": 13.3, "PBE0-D3(BJ)": 13.42, "r²SCAN-D4": 13.97, "B2GP-PLYP-D3(BJ)": 13.67, "CCSD(T)": 13.44}, "agreement": "They agree on its sign, and span 0.67 eV (5% of ωB97M-V's).", "of_which_eV": {"zero-point": -0.1, "spin–orbit": -0.17}, "dissociation_energy_of_Ir(O)H⁺_into_these_in_ωB97M-V_eV": 3.95}, {"dissociative ionisation": "e⁻ + Ir(O)H → IrH + O⁺ + 2 e⁻", "eV": {"ωB97M-V": 18.27, "PBE0-D3(BJ)": 18.44, "r²SCAN-D4": 18.83, "B2GP-PLYP-D3(BJ)": 18.5, "CCSD(T)": 18.21}, "agreement": "They agree on its sign, and span 0.62 eV (3% of ωB97M-V's).", "of_which_eV": {"zero-point": -0.1, "spin–orbit": -0.19}, "dissociation_energy_of_Ir(O)H⁺_into_these_in_ωB97M-V_eV": 8.93}, {"dissociative attachment": "e⁻ + Ir(O)H → IrH⁻ + O", "eV": {"ωB97M-V": 3.35, "PBE0-D3(BJ)": 3.42, "r²SCAN-D4": 3.84, "B2GP-PLYP-D3(BJ)": 3.67, "CCSD(T)": 3.29}, "agreement": "They agree on its sign, and span 0.55 eV (16% of ωB97M-V's).", "of_which_eV": {"zero-point": -0.1, "spin–orbit": -0.09}, "dissociation_energy_of_Ir(O)H⁻_into_these_in_ωB97M-V_eV": 5.42}, {"dissociative attachment": "e⁻ + Ir(O)H → IrH + O⁻", "eV": {"ωB97M-V": 3.01, "PBE0-D3(BJ)": 3.24, "r²SCAN-D4": 3.65, "B2GP-PLYP-D3(BJ)": 3.47, "CCSD(T)": 3.31}, "agreement": "They agree on its sign, and span 0.64 eV (21% of ωB97M-V's).", "of_which_eV": {"zero-point": -0.1, "spin–orbit": -0.19}, "dissociation_energy_of_Ir(O)H⁻_into_these_in_ωB97M-V_eV": 5.09}, {"ion pair": "e⁻ + Ir(O)H → IrH⁺ + O⁻ + e⁻", "eV": {"ωB97M-V": 11.83, "PBE0-D3(BJ)": 12.06, "r²SCAN-D4": 12.48, "B2GP-PLYP-D3(BJ)": 12.29, "CCSD(T)": 12.05}, "agreement": "They agree on its sign, and span 0.65 eV (5% of ωB97M-V's).", "of_which_eV": {"zero-point": -0.1, "spin–orbit": -0.17}}]}, {"parts": [{"species": "IrO", "name": "iridium monoxide", "spins": {"IrO": "quartet", "IrO⁺": "quintet", "IrO⁻": "triplet"}, "in_ωB97M-V_eV": {"adiabatic ionisation energy": 9.36, "adiabatic electron affinity": 1.89}}, {"species": "H", "name": "hydrogen atom", "spins": {"H": "doublet", "H⁺": "singlet", "H⁻": "singlet"}, "in_ωB97M-V_eV": {"adiabatic ionisation energy": 13.45, "adiabatic electron affinity": 0.76}}], "thresholds": [{"bond dissociation energy at 0 K": "Ir(O)H → IrO + H", "eV": {"ωB97M-V": 2.97, "PBE0-D3(BJ)": 3.0, "r²SCAN-D4": 3.33, "B2GP-PLYP-D3(BJ)": 3.0, "CCSD(T)": 3.13}, "agreement": "They agree on its sign, and span 0.36 eV (12% of ωB97M-V's).", "of_which_eV": {"zero-point": -0.18, "spin–orbit": -0.27}}, {"dissociative ionisation": "e⁻ + Ir(O)H → IrO⁺ + H + 2 e⁻", "eV": {"ωB97M-V": 12.33, "PBE0-D3(BJ)": 12.28, "r²SCAN-D4": 12.48, "B2GP-PLYP-D3(BJ)": 12.46, "CCSD(T)": 12.4}, "agreement": "They agree on its sign, and span 0.20 eV (2% of ωB97M-V's).", "of_which_eV": {"zero-point": -0.19, "spin–orbit": -0.2}, "dissociation_energy_of_Ir(O)H⁺_into_these_in_ωB97M-V_eV": 2.99}, {"dissociative ionisation": "e⁻ + Ir(O)H → IrO + H⁺ + 2 e⁻", "eV": {"ωB97M-V": 16.42, "PBE0-D3(BJ)": 16.64, "r²SCAN-D4": 16.94, "B2GP-PLYP-D3(BJ)": 16.58, "CCSD(T)": 16.73}, "agreement": "They agree on its sign, and span 0.52 eV (3% of ωB97M-V's).", "of_which_eV": {"zero-point": -0.18, "spin–orbit": -0.27}, "dissociation_energy_of_Ir(O)H⁺_into_these_in_ωB97M-V_eV": 7.08}, {"dissociative attachment": "e⁻ + Ir(O)H → IrO⁻ + H", "eV": {"ωB97M-V": 1.08, "PBE0-D3(BJ)": 1.03, "r²SCAN-D4": 1.11, "B2GP-PLYP-D3(BJ)": 0.98, "CCSD(T)": 0.94}, "agreement": "They agree on its sign, and span 0.17 eV (16% of ωB97M-V's).", "of_which_eV": {"zero-point": -0.18, "spin–orbit": -0.02}, "dissociation_energy_of_Ir(O)H⁻_into_these_in_ωB97M-V_eV": 3.15}, {"dissociative attachment": "e⁻ + Ir(O)H → IrO + H⁻", "eV": {"ωB97M-V": 2.21, "PBE0-D3(BJ)": 2.42, "r²SCAN-D4": 2.65, "B2GP-PLYP-D3(BJ)": 2.49, "CCSD(T)": 2.41}, "agreement": "They agree on its sign, and span 0.44 eV (20% of ωB97M-V's).", "of_which_eV": {"zero-point": -0.18, "spin–orbit": -0.27}, "dissociation_energy_of_Ir(O)H⁻_into_these_in_ωB97M-V_eV": 4.28}, {"ion pair": "e⁻ + Ir(O)H → IrO⁺ + H⁻ + e⁻", "eV": {"ωB97M-V": 11.57, "PBE0-D3(BJ)": 11.7, "r²SCAN-D4": 11.8, "B2GP-PLYP-D3(BJ)": 11.95, "CCSD(T)": 11.68}, "agreement": "They agree on its sign, and span 0.38 eV (3% of ωB97M-V's).", "of_which_eV": {"zero-point": -0.19, "spin–orbit": -0.2}}]}], "notes": ["In ωB97M-V the lowest dissociative ionisation here is e⁻ + Ir(O)H → IrO⁺ + H + 2 e⁻, at 12.33 eV. It's the lowest in the other methods too.", "In ωB97M-V the lowest dissociative attachment here is e⁻ + Ir(O)H → IrO⁻ + H, at 1.08 eV. It's the lowest in the other methods too."]}, "structures": [{"species": "Ir(O)H", "spin": "triplet", "⟨S²⟩_in_ωB97M-V": 2.02, "spins_relaxed": ["singlet", "triplet", "quintet"], "electronic_energies_of_other_low_spins_over_this_one_eV": {"singlet": {"ωB97M-V": 0.17, "PBE0-D3(BJ)": 0.22, "r²SCAN-D4": 0.22, "B2GP-PLYP-D3(BJ)": 0.17, "note": "This is a mixture of spins (⟨S²⟩ is 0.79 in ωB97M-V), so the pure singlet's gap may differ much."}}, "starts_relaxed": {"by the learned potential": 26, "by DFT": 15}, "in_ωB97X-D3(BJ)": {"parts": [{"part": "Ir", "count": 1, "Hirshfeld_charge_e": 0.23, "Hirshfeld_spin": 1.35}, {"part": "O", "count": 1, "distances_Å": {"Ir–O": 1.681}, "Hirshfeld_charge_e": -0.21, "Hirshfeld_spin": 0.65}, {"part": "H", "count": 1, "distances_Å": {"Ir–H": 1.568}, "Hirshfeld_charge_e": -0.02, "Hirshfeld_spin": 0.0}], "angles_degrees": {"H–Ir–O": [104]}, "zero_point_energy_eV": 0.242, "harmonic_wavenumbers_cm⁻¹": "567 1022 2318", "atoms_Å": "Ir 0.000 0.000 0.000; O -1.547 -0.585 0.302; H 0.627 -1.071 -0.958"}}, {"species": "Ir(O)H⁺", "spin": "quartet", "⟨S²⟩_in_ωB97M-V": 3.77, "spins_relaxed": ["doublet", "quartet"], "electronic_energies_of_other_low_spins_over_this_one_eV": {"doublet": {"ωB97M-V": 0.34, "PBE0-D3(BJ)": 0.37, "r²SCAN-D4": 0.27, "B2GP-PLYP-D3(BJ)": 0.46, "note": "This is a mixture of spins (⟨S²⟩ is 1.69 in ωB97M-V), so the pure doublet's gap may differ much."}}, "starts_relaxed": {"by the learned potential": 44, "by DFT": 16}, "in_ωB97X-D3(BJ)": {"parts": [{"part": "Ir", "count": 1, "Hirshfeld_charge_e": 0.92, "Hirshfeld_spin": 1.99}, {"part": "O", "count": 1, "distances_Å": {"Ir–O": 1.699}, "Hirshfeld_charge_e": -0.01, "Hirshfeld_spin": 1.0}, {"part": "H", "count": 1, "distances_Å": {"Ir–H": 1.55}, "Hirshfeld_charge_e": 0.09, "Hirshfeld_spin": 0.01}], "angles_degrees": {"H–Ir–O": [94]}, "zero_point_energy_eV": 0.253, "harmonic_wavenumbers_cm⁻¹": "712 972 2395", "atoms_Å": "Ir 0.000 0.000 0.000; O -1.601 -0.552 0.124; H 0.407 -1.061 -1.054"}}, {"species": "Ir(O)H⁻", "spin": "doublet", "⟨S²⟩_in_ωB97M-V": 0.76, "spins_relaxed": ["doublet", "quartet", "sextet"], "electronic_energies_of_other_low_spins_over_this_one_eV": {"quartet": {"ωB97M-V": 0.38, "PBE0-D3(BJ)": 0.47, "r²SCAN-D4": 0.53, "B2GP-PLYP-D3(BJ)": 0.59}}, "starts_relaxed": {"by the learned potential": 44, "by DFT": 17}, "in_ωB97X-D3(BJ)": {"parts": [{"part": "Ir", "count": 1, "Hirshfeld_charge_e": -0.41, "Hirshfeld_spin": 0.72}, {"part": "O", "count": 1, "distances_Å": {"Ir–O": 1.717}, "Hirshfeld_charge_e": -0.44, "Hirshfeld_spin": 0.28}, {"part": "H", "count": 1, "distances_Å": {"Ir–H": 1.607}, "Hirshfeld_charge_e": -0.15, "Hirshfeld_spin": 0.0}], "angles_degrees": {"H–Ir–O": [124]}, "zero_point_energy_eV": 0.226, "harmonic_wavenumbers_cm⁻¹": "590 934 2117", "atoms_Å": "Ir 0.000 0.000 0.000; O -1.594 -0.299 0.565; H 0.826 -1.005 -0.943"}}], "notes_on_the_results": {"doubts": ["CCSD(T) is unsure, since its triples move it by 0.78 eV for e⁻ + Ir(O)H → IrH⁺ + O + 2 e⁻ (and over 0.6 eV for 2 more thresholds).", "In the reference determinant of B2GP-PLYP-D3(BJ), IrH⁻ is a mixture of spins (⟨S²⟩ is 1.06, against 0.75 for a pure doublet), which makes B2GP-PLYP-D3(BJ) less sure.", "The methods disagree on the spin of IrO: the doublet is lower in r²SCAN-D4, by up to 0.04 eV. The relaxed IrO is taken as the quartet in every method."]}, "run_times": ["search over shapes, conformers and spins, with the learned potential OrbMol-v2, 3 runs (2 to 3 atoms): 9 to 13 s each on 4 vCPUs (AMD EPYC).", "ωB97X-D3(BJ) relaxations of a neutral species, with its vibrations, and its single points in four functionals and with spin–orbit coupling, and its ions at that structure, its Hartree–Fock orbitals and its dipole in small fields, in PySCF, 5 runs (1 to 3 atoms): 6 to 606 s each on 4 vCPUs (AMD EPYC).", "CCSD(T) in a quadruple-zeta basis, in PySCF, 6 runs (2 to 3 atoms): 103 to 189 s each on 8 vCPUs (AMD EPYC, Intel Xeon).", "search over the ions' shapes, conformers and spins, with the learned potential OrbMol-v2 (3 atoms): 23 s on 4 vCPUs (AMD EPYC).", "ωB97X-D3(BJ) relaxations of a cation, with its vibrations, and its single points in four functionals and with spin–orbit coupling, in PySCF, 5 runs (1 to 3 atoms): 4 to 279 s each on 4 vCPUs (AMD EPYC).", "ωB97X-D3(BJ) relaxations of an anion, with its vibrations, and its single points in four functionals and with spin–orbit coupling, in PySCF, 5 runs (1 to 3 atoms): 4 to 444 s each on 4 vCPUs (AMD EPYC).", "CCSD(T) in a quadruple-zeta basis, in PySCF, 9 runs (1 to 2 atoms): 4 to 97 s each on 4 vCPUs (AMD EPYC, Intel Xeon)."]}